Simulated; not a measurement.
{"formula": "BaHfSe3", "space_group": "C222_1", "property": "orbital make-up of the electronic states", "method": {"name": "r²SCAN+rVV10, with Löwdin's projections of the states", "program": "our DFT code", "known_error": "In our tests on 61 crystals, our DFT code and VASP agreed within 0.05 eV on a centre and 1 point on a share nine times in ten, but another choice of orbitals often changes a share by 10 to 60% of itself, and typically moves a centre by 0.1 eV, or by 0.3 for an early metal's d and 0.7 for a metal's p."}, "notes": ["Our DFT code projects the states on free atoms' orbitals, made orthogonal by Löwdin's method, and our own script averages over energy, so counts and shares are approximate.", "A shell's centre is the mean energy of the middle 80% of its filled states, over all its element's atoms, and its marks are the means around their 10% and 90% points. Its count includes its share of the bonds, so a formally empty shell has one too.", "Energies are from the Fermi level, and states are counted down to −17 eV. A shell may have gaps between its marks, so its centre is a mean and needn't be a level. Weight in a distant band can pull a mark far out, and the centre too.", "Densities of states are of both spins, and are converged to about 5%, except beside narrow peaks and in dips. Those at the Fermi level are averaged over about 0.1 eV, so beside a steep edge they take in its tail.", "The rest of the states lies in shells that aren't named, such as most elements' outer s, or in no orbital, as between the atoms. Most metals' empty p shells aren't projected on, so their neighbours' counts and shares take in part of that weight.", "The empty d shell of Ba is projected on for the shares, and not for the counts.", "The d shell of Ba is wide enough to take in part of the neighbours' states, so its weight at the Fermi level can be too high.", "These states are calculated without spin–orbit coupling, which would split Ba 5p, Hf 5d and Se 4p."], "caution": "The crystal's structure or ground state is in some doubt; see the notes after the results.", "structure": {"cell": {"a": 7.151, "b": 12.384, "c": 6.319}, "sites": [["Ba", "4b", 0, 0.1671, 0.25], ["Hf", "4a", 0.5109, 0, 0], ["Se", "4b", 0, 0.6721, 0.25], ["Se", "8c", 0.2415, 0.0861, 0.7553]], "relaxed_in": "r²SCAN+rVV10", "starting_structure": "a calculated one from the Alexandria database"}, "values": {"filled_shells": {"Ba 5p": {"electrons_per_atom": 6.0, "centre_eV": -13.59, "lower_mark_eV": -13.9, "upper_mark_eV": -12.9}, "Hf 5d": {"electrons_per_atom": 2.8, "centre_eV": null, "lower_mark_eV": null, "upper_mark_eV": -1.6}, "Se 4p": {"electrons_per_atom": 4.8, "centre_eV": -2.54, "lower_mark_eV": -4.3, "upper_mark_eV": -0.8}}, "states_at_the_fermi_level_per_eV_per_atom": 0.015, "mean_states_per_eV_per_atom_in_ranges_from_the_fermi_level": {"−1.5 to 0 eV": 0.51, "−0.3 to 0 eV": 0.094, "0 to 0.3 eV": 0.018, "0 to 1.5 eV": 0.087}, "shares_at_the_fermi_level_percent": {"Se 4p": 81, "Hf 5d": 15, "Ba 5d": 2, "the rest": 2}, "states_at_the_fermi_level_per_eV_per_atom_of_its_element": {"Ba 5d": 0.001, "Hf 5d": 0.011, "Se 4p": 0.02}}, "ground_state": {"method": "r²SCAN+rVV10", "program": "our DFT code", "energy_above_hull_meV_per_atom": 61, "magnetic_order": "none"}, "notes_on_the_results": {"notes": ["Part of Hf 5d lies far down, among the s bands, which pull its lower mark down to −11.2 eV, and can pull its centre too, which comes out at −3.76 eV, so neither is given as a value.", "Within 1.5 eV of the Fermi level the density of states, per eV and atom and averaged over about 0.1 eV, is highest (0.78) at −0.85 eV. It stays above half of that from −2.08 to −0.38 eV, which reaches beyond those 1.5 eV. Within 1.5 eV of the Fermi level it is lowest (0.009) at +0.05 eV.", "The remaining notes are on the crystal's structure and ground state.", "The crystal lies 61 meV per atom above another structure of this formula, one from our own calculations in space group Pnma.", "The ground state's bands, in r²SCAN+rVV10, touch or overlap only slightly, and that functional can close a real gap."]}, "run_times": {"this_property": ["Our DFT code, r²SCAN+rVV10 single point with density of states, 2 runs (10 atoms, 6×6×6 k-mesh, 11×11×11 k-mesh for the density of states): 63 to 80 s each on 16 vCPUs (AMD EPYC).", "Of these, the runs added for the analysis of the shells (methods run: r²SCAN+rVV10) used 17 vCPU-minutes.", "Of these, the runs added for the analysis of the Fermi level (methods run: r²SCAN+rVV10) used 21 vCPU-minutes.", "A calculation may also rest on runs that weren't added for it."]}}